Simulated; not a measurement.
{"formula": "Fe5Pt4", "space_group": "I4/mmm", "property": "magnetocrystalline anisotropy and orbital moments", "method": {"name": "r²SCAN with spin–orbit coupling, in the projected form, by second variation, summed by tetrahedra, without the spins' canting", "program": "dft", "known_error": "On 20 ferromagnetic metals in our tests, given their measured structures and orders, it had the measured easy direction for 16 and the anisotropy constant within a factor of two for 10, but another order can reverse its sign. r²SCAN has no unique form for spins that can tilt. On 60 random magnets with small cells, in the DFT code but with smearing, older PAW data and coarser k-meshes, the spin–orbit part in its multicollinear form, which we trust less, differed from the projected form's by a median of 21%, and had the other sign for 6."}, "notes": ["With so heavy an element, second variation can be a third off a self-consistent result.", "The anisotropy is for 0 K, and includes the dipolar energy. We haven't tested the orbital moments against measurements.", "An element's sites are numbered as they come in the structure.", "The remaining notes are on the crystal's structure and ground state.", "r²SCAN puts the magnetic metals Cr, Fe and Co too low in energy beside many of their compounds, so one that has been made can seem unstable, most of all where that element is among its competing phases.", "r²SCAN can give a metal moments that are too large, or that the real one lacks, and can choose the wrong order."], "values": {"anisotropy_constant_MJ_per_m3": -0.8, "anisotropy_energy_meV_per_magnetic_atom": -0.12, "easy_plane_at_right_angles_to": "c", "direction_is_clear_of_the_k_point_error": true, "field_that_turns_it_out_of_the_plane_T": 1.3, "spin_magnetisation_T": 1.58, "orbital_moments_μB": {"spins along c": {"Fe1": 0.067, "Fe2": 0.057, "Pt": 0.092}, "spins along a": {"Fe1": 0.066, "Fe2": 0.067, "Pt": 0.086}}}, "structure": {"cell": {"a": 8.21, "c": 3.683}, "sites": [["Fe", "2a", 0, 0, 0], ["Fe", "8h", 0.3328, 0.3328, 0], ["Pt", "8i", 0.321, 0, 0]], "relaxed_in": "r²SCAN", "starting_structure": "a calculated one from the Alexandria database"}, "ground_state": {"method": "r²SCAN", "program": "dft", "energy_above_hull_meV_per_atom": 61, "magnetic_order": "ferromagnetic"}, "notes_on_the_results": {"notes": ["Spin–orbit coupling is added to the collinear state by second variation. In r²SCAN the spin moments within atomic spheres are Fe1 3.16, Fe2 3.19, Pt 0.36 μB. The magnetic atoms are taken to be those of Fe1 and Fe2.", "The spins lie in the plane at right angles to c. Along c they cost 0.124 meV per magnetic atom more, so K = −0.80 MJ/m³, to within about 0.13 from the k-points and how they are summed.", "In meV per magnetic atom, the energy along a less that along c is made of −0.146 from spin–orbit coupling in second variation with smearing, +0.002 from removing the smearing and +0.020 from the dipolar fields between the atoms (without a sample's shape). Half the change in each element's spin–orbit energy is Fe −0.114, Pt −0.020. That splits what two elements cause together equally between them, and would add up to the first part if second order were exact.", "Orbital moments are means over a site's atoms, projected on orthogonalised (Löwdin) atomic orbitals, in second variation, and positive where parallel to the atom's spin.", "As a magnet it has no easy axis, and so no magnetic hardness.", "The dipolar part is summed over the spin density of the run without spin–orbit coupling. It leaves out each atom's field on itself, taking an atom to be all the points that lie nearest to it. With touching spheres as the atoms, it would be +0.019 meV per magnetic atom, in place of +0.020.", "In its projected form, r²SCAN sees the spin density only along the direction that is being tested, so a tilt of the spins away from that direction has no exchange field. Symmetry lets the spins cant when they lie along some of these directions. The projected form leaves out the energy of that canting, which can exceed the whole anisotropy, and reverse its sign.", "The finest k-mesh has 9,720 points. The directions' energies are summed on it by tetrahedra, which have no smearing but converge more slowly with the k-mesh. The density, the spin and orbital moments and the elements' shares have a Gaussian smearing of 0.1 eV. The PAW data and the cutoff, of 627 eV, are the defaults of the DFT code."]}, "run_times": {"this_property": ["r²SCAN single point (9 atoms, 360 k-points, spin-polarised): 24 s on 4 vCPUs (Intel Xeon).", "NumPy and SciPy, dipolar sum over the spin density: 5 s on 4 vCPUs (Intel Xeon).", "r²SCAN single point with force-theorem magnetic anisotropy, continued from the converged state, 2 runs (9 atoms, 360 k-points, spin-polarised): 3.2 min (2,880-point k-mesh for the non-self-consistent bands) and 7.2 min (9,720-point k-mesh for the non-self-consistent bands) on 4 vCPUs (Intel Xeon).", "Together these used 43 vCPU-minutes."]}}